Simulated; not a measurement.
{"material": "GaN, as a (0001) film at -1% biaxial strain", "series": ["Wurtzites, in a cell of 48 formula units, as a film at -1% strain: the host changes", "GaN, in a cell of 48 formula units, as a film: the strain changes"], "method": "Plane-wave PAW DFT in our DFT code, with static nuclei, in a neutral periodic cell of 48 formula units, Ga48N48. Structures were searched with the learned potential PET-MAD, which also proposed the steps, and relaxed on r²SCAN+rVV10's forces at the k-point (¼, ¼, ¼). Values in r²SCAN, PBEsol and LDA are each relaxed again in that functional, on its own lattice, and HSE06's are single points on the r²SCAN+rVV10 structures. Energies, gaps and charges are taken on four k-points that include Γ, after a search for lower electronic states, which also tries spin in the main method, and in the others if the gap is narrow. A gap is between the last filled and the first empty level there, a defect's included. The smooth cutoff is centred at 570 eV, or 510 eV in HSE06. The film is a bulk cell with no surfaces, whose plane is held at this strain from the same composition's stress-free wurtzite phase (positive is tensile). Its height is free. The RPA (with screening to 400 eV) is a single point on r²SCAN's orbitals, with the r²SCAN+rVV10 structures folded back to their small cells (8×8×5 k-points for 4 atoms). Coordinations are Hoppe's effective ones, with their weighted bond lengths. Uniform reversal is a climbing elastic band on which the columns of atoms along c are held in step. The atoms are otherwise free. A barrier is its top over the starting state. That top wasn't tested for a second unstable direction, so a lower way may lie beside it. The polarisation is half the charge that a reversal moves along c, by Berry phases. Those phases, and the images' and the reversed state's energies, are at (¼, ¼, ¼). The steepest slope is the field along c at which the band's own path would run downhill throughout. Nothing is relaxed in a field, so it only estimates the intrinsic coercive field. Real films switch by nuclei and moving walls, at lower fields. The free path holds no atoms, and its barrier depends on the cell's size. It was searched with PET-MAD, on which its way between the saddles rests. The other methods have only the saddle that is highest in the main one.", "known_errors": ["The checks against measurements give mean differences, for r²SCAN+rVV10 unless another method is named. Our marks were set beforehand. A value's is in brackets, and changes between compositions or stresses have to be within 50% of their size, with 80% going the right way.", "The polarisation, against the remanent one of AlScN, AlBN, AlYN, AlGdN, GaScN and ZnMgO films: 7% off on 15 values (mark 10%); the changes are 37% off; 6 of 6 go the right way. This met our marks.", "The steepest slope of a uniform reversal's energy against its polarisation, in stress-free cells, against alloy films' coercive fields: 4.0 times as large on 9 values (mark 50%). This missed our marks. In clamped AlScN it's 6 times. Films switch by nuclei and moving walls.", "That slope's relative changes, against those of coercive fields: the changes are 39% off; 12 of 14 go the right way. This met our marks.", "Barriers have no measured values. Other dopants weren't checked, nor the effects of vacancies.", "VASP's r²SCAN+rVV10 differs by 1% on 6 barriers (of 228 meV per formula unit on average).", "In undoped crystals, on 24 barriers (of 409 meV per formula unit on average), the differences from the RPA are 3% for r²SCAN+rVV10, 4% for r²SCAN, 8% for PBEsol, 4% for LDA and 2% for HSE06.", "The free path is searched twice, the second time harder, and the lower sound one is kept. ", "Our DFT code warns that the Berry phases' mesh is coarse, but 2×2×4 k-points changed 7 polarisations by 0.2% at most.", "Another quasi-random arrangement of the dopants changed 12 uniform barriers by 4% on average, and 19 meV per formula unit at most."], "starting_state": {"r²SCAN+rVV10": {"a_A": 3.145, "c_A": 5.199, "c_over_a": 1.653, "mean_u": 0.3742, "least_and_most_buckling_of_a_column_A": [0.65, 0.65], "volume_per_cation_site_A3": 22.27, "by_element": {"Ga": {"coordination": 4.0, "bond_A": 1.934, "bader_charge_e": 1.67}, "N": {"coordination": 4.0, "bond_A": 1.934, "bader_charge_e": -1.67}}, "mean_stress_in_the_plane_GPa": -4.8}, "gap_eV": {"r²SCAN+rVV10": 2.41, "HSE06": 3.32}}, "uniform_reversal": {"by the layered hexagonal structure": {"motion": "Each buckled layer flattens, and buckles the other way.", "barrier_meV_per_formula_unit": {"r²SCAN+rVV10": 642.7, "r²SCAN": 628.0, "PBEsol": 612.7, "LDA": 645.7, "HSE06": 636.0, "RPA@r²SCAN": 656.4}, "polarisation_uC_per_cm2": {"r²SCAN+rVV10": 138.2, "r²SCAN": 137.6, "PBEsol": 137.6, "LDA": 140.8}, "steepest_slope_as_a_field_there_and_back_MV_per_cm": {"r²SCAN+rVV10": [51.4, 51.4], "r²SCAN": [50.1, 50.1], "PBEsol": [48.9, 48.9], "LDA": [52.0, 52.0]}, "reversed_state's_energy_meV_per_formula_unit": {"r²SCAN+rVV10": 0.0, "r²SCAN": 0.0, "PBEsol": 0.0, "LDA": 0.0}, "r²SCAN+rVV10": {"anions'_mean_travel_against_the_cations_A": 1.308, "effective_charge_of_an_anion_over_that_travel_e": -2.94, "images": {"charge_switched_uC_per_cm2": [0.0, 5.5, 21.0, 44.8, 76.2, 107.8, 138.2, 168.3, 200.1, 231.3, 255.7, 271.3, 276.5], "energy_meV_per_formula_unit": [0.0, 6.0, 59.0, 207.0, 425.9, 587.5, 643.3, 588.9, 426.5, 209.0, 57.9, 5.5, 0.0], "largest_force_left_eV_per_A": 0.04}}, "top": {"r²SCAN+rVV10": {"a_A": 3.145, "c_A": 5.167, "c_over_a": 1.643, "mean_u": 0.5, "least_and_most_buckling_of_a_column_A": [0.0, 0.0], "volume_per_cation_site_A3": 22.13, "by_element": {"Ga": {"coordination": 3.0, "bond_A": 1.816, "bader_charge_e": 1.71}, "N": {"coordination": 3.0, "bond_A": 1.816, "bader_charge_e": -1.71}}, "mean_stress_in_the_plane_GPa": -25.9}, "gap_eV": {"r²SCAN+rVV10": 2.68, "HSE06": 3.55}}}}, "lowest_free_path_found": {"search": "PET-MAD relaxed 10 paths, towards 1 reversed state. The one that was kept, by its r²SCAN+rVV10 top, began as the route by the layered hexagonal structure, taken by single columns. It has 22 high summits in PET-MAD, of which r²SCAN+rVV10 refined 1.", "barrier_meV_per_formula_unit": {"r²SCAN+rVV10": 134.7, "r²SCAN": 127.6, "PBEsol": 126.5, "LDA": 135.4, "HSE06": 125.4}, "r²SCAN+rVV10": {"barrier_eV_per_cell": 6.47, "barrier_over_the_lowest_uniform_one": 0.21, "columns_at_the_top": {"under a fifth of the way": 18, "on their way": 1, "over four fifths of the way": 5}}, "top": {"r²SCAN+rVV10": {"a_A": 3.145, "c_A": 5.304, "c_over_a": 1.686, "mean_u": 0.4309, "least_and_most_buckling_of_a_column_A": [-0.69, 0.71], "volume_per_cation_site_A3": 22.71, "by_element": {"Ga": {"coordination": 3.9, "bond_A": 1.925, "bader_charge_e": 1.68}, "N": {"coordination": 3.9, "bond_A": 1.925, "bader_charge_e": -1.68}}, "mean_stress_in_the_plane_GPa": -7.0}, "gap_eV": {"r²SCAN+rVV10": 2.37, "HSE06": 3.27}}}, "changes": {"from": "GaN, as a (0001) film at 0% biaxial strain", "the barrier to uniform reversal by the layered hexagonal structure, in meV per formula unit": {"r²SCAN+rVV10": 56.4, "r²SCAN": 50.7, "PBEsol": 53.7, "LDA": 58.3, "HSE06": 51.9, "RPA@r²SCAN": 58.7, "methods_agree_on_the_sign": "yes"}, "the barrier on the lowest free path found, in meV per formula unit": {"r²SCAN+rVV10": 6.7, "r²SCAN": 6.2, "PBEsol": 6.4, "LDA": 7.0, "HSE06": 5.9, "methods_agree_on_the_sign": "yes"}, "the polarisation that reverses by the layered hexagonal structure, in μC/cm²": {"r²SCAN+rVV10": 4.0, "r²SCAN": 4.0, "PBEsol": 4.0, "LDA": 4.2, "methods_agree_on_the_sign": "yes"}}, "r²SCAN+rVV10_structure_at_the_top_by_the_layered_hexagonal_structure": {"cell_A": [[9.435, 0.0, 0.0], [0.0, 10.895, 0.0], [0.0, 0.0, 10.333]], "fractional_positions": {"Ga": "0.0000 0.0000 0.9685; 0.1667 0.2500 0.9685; 0.0000 0.1667 0.2185; 0.1666 0.4167 0.2185; 0.0000 0.0000 0.4685; 0.1667 0.2500 0.4685; 0.0000 0.1667 0.7185; 0.1666 0.4167 0.7185; 0.0000 0.5000 0.9685; 0.1667 0.7500 0.9685; 0.0000 0.6667 0.2185; 0.1666 0.9167 0.2185; 0.0000 0.5000 0.4685; 0.1667 0.7500 0.4685; 0.0000 0.6667 0.7185; 0.1666 0.9167 0.7185; 0.3334 0.0000 0.9685; 0.5000 0.2500 0.9685; 0.3333 0.1667 0.2185; 0.5000 0.4167 0.2185; 0.3334 0.0000 0.4685; 0.5000 0.2500 0.4685; 0.3333 0.1667 0.7185; 0.5000 0.4167 0.7185; 0.3334 0.5000 0.9685; 0.5000 0.7500 0.9685; 0.3333 0.6667 0.2185; 0.5000 0.9167 0.2185; 0.3334 0.5000 0.4685; 0.5000 0.7500 0.4685; 0.3333 0.6667 0.7185; 0.5000 0.9167 0.7185; 0.6667 0.0000 0.9685; 0.8334 0.2500 0.9685; 0.6666 0.1667 0.2185; 0.8333 0.4167 0.2185; 0.6667 0.0000 0.4685; 0.8334 0.2500 0.4685; 0.6666 0.1667 0.7185; 0.8333 0.4167 0.7185; 0.6667 0.5000 0.9685; 0.8334 0.7500 0.9685; 0.6666 0.6667 0.2185; 0.8333 0.9167 0.2185; 0.6667 0.5000 0.4685; 0.8334 0.7500 0.4685; 0.6666 0.6667 0.7185; 0.8333 0.9167 0.7185", "N": "0.0000 0.0000 0.2186; 0.1667 0.2500 0.2186; 0.0000 0.1667 0.4685; 0.1667 0.4167 0.4685; 0.0000 0.0000 0.7186; 0.1667 0.2500 0.7186; 0.0000 0.1667 0.9685; 0.1667 0.4167 0.9685; 0.0000 0.5000 0.2186; 0.1667 0.7500 0.2186; 0.0000 0.6667 0.4685; 0.1667 0.9167 0.4685; 0.0000 0.5000 0.7186; 0.1667 0.7500 0.7186; 0.0000 0.6667 0.9685; 0.1667 0.9167 0.9685; 0.3333 0.0000 0.2186; 0.5000 0.2500 0.2186; 0.3333 0.1667 0.4685; 0.5000 0.4167 0.4685; 0.3333 0.0000 0.7186; 0.5000 0.2500 0.7186; 0.3333 0.1667 0.9685; 0.5000 0.4167 0.9685; 0.3333 0.5000 0.2186; 0.5000 0.7500 0.2186; 0.3333 0.6667 0.4685; 0.5000 0.9167 0.4685; 0.3333 0.5000 0.7186; 0.5000 0.7500 0.7186; 0.3333 0.6667 0.9685; 0.5000 0.9167 0.9685; 0.6667 0.0000 0.2186; 0.8333 0.2500 0.2186; 0.6667 0.1667 0.4685; 0.8333 0.4167 0.4685; 0.6667 0.0000 0.7186; 0.8333 0.2500 0.7186; 0.6667 0.1667 0.9685; 0.8333 0.4167 0.9685; 0.6667 0.5000 0.2186; 0.8333 0.7500 0.2186; 0.6667 0.6667 0.4685; 0.8333 0.9167 0.4685; 0.6667 0.5000 0.7186; 0.8333 0.7500 0.7186; 0.6667 0.6667 0.9685; 0.8333 0.9167 0.9685"}}, "run_times": ["one route's r²SCAN+rVV10 relaxations and elastic bands in our DFT code, with starts and steps from PET-MAD (96 atoms): 693 s on 4 vCPUs (AMD EPYC).", "a search for paths with PET-MAD, and its r²SCAN+rVV10 saddles in our DFT code (96 atoms): 2,631 s on 8 vCPUs (AMD EPYC).", "a search for paths with PET-MAD, and its r²SCAN+rVV10 saddles in our DFT code (96 atoms): 4,245 s on 16 vCPUs (AMD EPYC).", "r²SCAN+rVV10 single points in our DFT code, with a search for lower electronic states and Bader charges (96 atoms): 264 s on 8 vCPUs (AMD EPYC).", "the phases, bands and saddle relaxed again in r²SCAN, in our DFT code, with steps from PET-MAD (96 atoms): 858 s on 4 vCPUs (AMD EPYC).", "r²SCAN single points in our DFT code, with a search for lower electronic states (96 atoms): 65 s on 8 vCPUs (AMD EPYC).", "the phases, bands and saddle relaxed again in PBEsol, in our DFT code, with steps from PET-MAD (96 atoms): 251 s on 4 vCPUs (AMD EPYC).", "PBEsol single points in our DFT code, with a search for lower electronic states (96 atoms): 44 s on 8 vCPUs (AMD EPYC).", "the phases, bands and saddle relaxed again in LDA, in our DFT code, with steps from PET-MAD (96 atoms): 929 s on 4 vCPUs (AMD EPYC).", "LDA single points in our DFT code, with a search for lower electronic states (96 atoms): 64 s on 8 vCPUs (AMD EPYC).", "HSE06 single points in our DFT code, with a search for lower electronic states (96 atoms): 30 s on one H200.", "single point with r²SCAN, then the RPA, in our DFT code, 3 runs (4 atoms): 14 to 17 s each on one H200.", "r²SCAN+rVV10 single points in our DFT code, with a search for lower electronic states and Berry phases (96 atoms): 124 s on 8 vCPUs (AMD EPYC).", "r²SCAN single points in our DFT code, with a search for lower electronic states and Berry phases (96 atoms): 132 s on 8 vCPUs (AMD EPYC).", "PBEsol single points in our DFT code, with a search for lower electronic states and Berry phases (96 atoms): 94 s on 8 vCPUs (AMD EPYC).", "LDA single points in our DFT code, with a search for lower electronic states and Berry phases (96 atoms): 89 s on 8 vCPUs (AMD EPYC)."]}